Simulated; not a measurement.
{"material": "amorphous Si₅₄B₂₁Al₁₆Y₉ oxynitride with 47% N", "family": "silicate glasses and oxynitrides", "design": {"base": "Si", "second": "Y", "second_percent": 9, "third": "B", "third_percent": 21, "fourth": "Al", "fourth_percent": 16, "nitrogen": 47}, "nominal_atomic_percent": {"Al": 6.58, "B": 8.63, "N": 27.68, "O": 31.22, "Si": 22.19, "Y": 3.7}, "method": "One cell of this glass, which learned potentials quenched from the melt and DFT then relaxed. One cell's values scatter about the glass's. Springs kept the hot anions from pairing. So fast a quench leaves more disorder than a real glass has, and the composition may really crystallise or unmix. VASP then calculated the cells in r²SCAN+rVV10 at one k-point, without spin. A cell counts as relaxed if no force is over 0.15 eV/Å. A learned potential proposes how the ions follow a strain or a field, and directions in which it slides are pinned. That can leave one cell's modulus a fifth too high. The moduli are Voigt's averages, an upper bound. Neighbours are counted within 1.32 times the cation's usual distance to its three nearest anions, and their means are over the cations. The mean bond length averages each kind of bond's median. The formation energy is from the elements' crystals and molecules, whose runs had their own cutoff and k-meshes, with no correction. The electrons' responses are plain r²SCAN's. The spectrum is of independent electrons on a finer mesh, with the empty bands raised by HSE06's shift. Tauc's line is fitted where α is 30,000 to 200,000 per cm, and no gap is given where it ends well below the cells' lowest transitions. The index is at 633 nm, from ε∞ in a finite field, with that spectrum's dispersion.", "check_against_measurements": {"summary": "Against measurements on dense films and bulk glasses of oxides and oxynitrides, this method's mean error, and its root-mean-square error in a change, were: density 1% low and 5% (45 cases); Young's modulus 18% low and 21% (29 cases); index 1% high and 3% (34 cases); dielectric constant κ 3% low and 37% (76 cases); Tauc gap 13% low and 23% (31 cases, and 1 with no value). Over amorphous materials of all sorts, they were 1% high and 2% for 50 bond lengths, and 1% high and 13% for 53 coordination numbers. No formation energy or thermal conductivity was compared.", "properties": {"density": {"bar": "met", "least_change_taken_as_resolved": "12%"}, "Young's modulus": {"bar": "missed, with an error in a change of 21% (23% among films), against a bar of 11% and 64% for predicting no change", "least_change_taken_as_resolved": "26%"}, "refractive index": {"bar": "missed, with an error in a change of 4.1% among films, against a bar of 3.5% and 19% for predicting no change", "least_change_taken_as_resolved": "7%"}, "dielectric constant κ": {"bar": "missed, with an error in a change of 37% (45% among films), against a bar of 15% and 90% for predicting no change", "least_change_taken_as_resolved": "45%"}, "Tauc gap": {"bar": "missed, with an error in a change of 23%, against a bar of 9% and 39% for predicting no change", "least_change_taken_as_resolved": "26%"}, "mean bond length": {"bar": "missed, with an error in a change of 2.7% among films, against a bar of 2% and 22% for predicting no change", "least_change_taken_as_resolved": "4%"}, "mean coordination number": {"bar": "missed, with an error in a change of 13% (15% among films), against a bar of 10% and 69% for predicting no change", "least_change_taken_as_resolved": "17%"}}}, "caution": "Some of these results are doubtful; see the notes after them.", "atoms_in_the_cell": {"Al": 7, "B": 9, "N": 28, "O": 32, "Si": 22, "Y": 4}, "density_g_per_cm3": 2.959, "youngs_modulus_gpa": 117.771, "mean_coordination": 3.976, "mean_bond_length_angstrom": 1.769, "formation_energy_ev_per_atom": -2.079, "static_dielectric_constant": 7.782, "refractive_index": 1.811, "tauc_gap_ev": 4.73, "bulk_modulus_gpa": 101.769, "shear_modulus_gpa": 45.05, "electronic_dielectric_constant": 3.201, "hse06_gap_between_levels_at_gamma_ev": 4.408, "failures": [], "structure_from_the_learned_potential": {"cubic_cell_side_angstrom": 10.693, "positions_angstrom": {"Al": [[1.12, 4.073, 3.967], [9.33, 8.744, 6.673], [6.316, 10.021, 6.783], [9.858, 3.64, 1.532], [3.167, 2.341, 4.458], [3.332, 2.885, 1.315], [3.374, 4.997, 9.279]], "B": [[4.396, 6.641, 0.767], [1.388, 6.765, 10.273], [2.222, 1.148, 0.415], [7.155, 10.604, 9.594], [7.493, 1.824, 6.208], [3.353, 0.167, 2.641], [8.126, 10.066, 0.984], [9.76, 7.722, 3.955], [5.339, 4.345, 0.444]], "N": [[3.615, 7.785, 7.697], [4.71, 6.766, 5.258], [7.915, 4.97, 8.926], [9.377, 5.221, 0.734], [2.811, 3.53, 3.047], [5.043, 2.917, 0.247], [6.3, 1.081, 6.475], [8.928, 8.88, 3.579], [7.562, 2.623, 4.99], [4.608, 2.871, 5.545], [10.046, 10.239, 7.386], [4.834, 6.964, 2.12], [4.186, 5.178, 0.507], [2.406, 8.425, 5.133], [5.061, 5.712, 8.667], [10.182, 7.618, 5.349], [9.569, 10.272, 1.268], [4.118, 7.653, 10.462], [2.77, 3.759, 8.038], [2.33, 2.383, 10.42], [3.101, 0.972, 1.492], [3.035, 0.532, 3.997], [5.945, 3.177, 8.157], [4.19, 1.421, 8.409], [3.724, 9.486, 2.396], [1.326, 1.705, 7.743], [1.039, 7.012, 0.942], [7.708, 9.561, 10.349]], "O": [[7.677, 9.176, 5.906], [6.901, 5.342, 6.593], [1.034, 0.106, 5.556], [7.619, 7.037, 10.539], [0.762, 9.782, 3.223], [1.419, 8.009, 9.542], [6.194, 8.243, 8.543], [7.212, 10.616, 1.775], [1.841, 3.148, 5.435], [10.442, 2.162, 0.922], [1.102, 7.15, 7.13], [8.489, 2.991, 2.496], [7.402, 6.932, 4.639], [9.414, 0.882, 3.785], [8.744, 7.799, 8.124], [1.916, 9.767, 7.821], [5.509, 2.402, 3.094], [10.075, 6.811, 3.028], [10.215, 3.375, 4.374], [9.432, 1.009, 9.571], [0.126, 4.247, 7.119], [6.482, 1.027, 10.004], [7.515, 10.482, 8.233], [1.196, 0.172, 0.053], [6.699, 4.632, 0.645], [0.439, 4.614, 2.33], [6.148, 9.017, 3.623], [5.948, 4.739, 4.178], [1.803, 5.686, 9.632], [1.605, 5.819, 4.631], [4.896, 9.394, 6.078], [8.618, 1.836, 7.04]], "Si": [[1.179, 7.181, 5.463], [5.371, 2.184, 9.432], [6.393, 4.822, 8.152], [3.967, 8.087, 6.01], [7.483, 8.54, 4.366], [1.924, 10.023, 4.468], [2.651, 2.217, 8.769], [4.768, 7.37, 8.908], [9.851, 10.218, 2.993], [2.021, 8.17, 8.037], [10.33, 0.738, 0.238], [9.006, 0.637, 8.047], [7.655, 8.125, 9.365], [5.941, 3.076, 4.483], [4.942, 8.486, 2.716], [8.975, 2.468, 3.997], [6.184, 5.993, 5.239], [0.933, 0.172, 7.156], [7.952, 5.43, 10.551], [10.577, 6.054, 1.673], [1.441, 3.339, 7.031], [5.083, 2.158, 7.009]], "Y": [[2.294, 8.913, 0.778], [3.757, 5.548, 3.506], [6.765, 1.991, 1.505], [9.26, 5.564, 7.28]]}}, "structure_relaxed_by_dft": {"cubic_cell_side_angstrom": 10.669, "positions_angstrom": {"Al": [[1.129, 4.075, 3.95], [9.321, 8.711, 6.675], [6.3, 9.977, 6.798], [9.837, 3.64, 1.538], [3.173, 2.342, 4.44], [3.312, 2.879, 1.298], [3.366, 5.003, 9.256]], "B": [[4.406, 6.633, 0.755], [1.395, 6.766, 10.265], [2.203, 1.152, 0.412], [7.133, 10.559, 9.581], [7.481, 1.802, 6.186], [3.361, 0.168, 2.647], [8.097, 10.016, 0.991], [9.732, 7.698, 3.945], [5.319, 4.322, 0.439]], "N": [[3.601, 7.76, 7.67], [4.685, 6.731, 5.235], [7.909, 4.957, 8.895], [9.359, 5.217, 0.726], [2.802, 3.515, 3.023], [5.011, 2.895, 0.247], [6.289, 1.064, 6.459], [8.908, 8.862, 3.574], [7.544, 2.617, 4.981], [4.604, 2.877, 5.536], [10.039, 10.198, 7.413], [4.851, 6.949, 2.107], [4.177, 5.169, 0.512], [2.392, 8.41, 5.118], [5.058, 5.707, 8.652], [10.153, 7.592, 5.338], [9.534, 10.261, 1.271], [4.116, 7.648, 10.43], [2.765, 3.764, 8.018], [2.312, 2.384, 10.393], [3.075, 0.953, 1.489], [3.029, 0.54, 3.997], [5.934, 3.154, 8.15], [4.161, 1.406, 8.387], [3.732, 9.466, 2.407], [1.312, 1.72, 7.708], [1.053, 7.013, 0.959], [7.697, 9.52, 10.328]], "O": [[7.672, 9.156, 5.917], [6.873, 5.306, 6.572], [0.996, 0.101, 5.534], [7.547, 7.005, 10.515], [0.77, 9.76, 3.201], [1.421, 8.019, 9.534], [6.175, 8.255, 8.5], [7.171, 10.566, 1.778], [1.853, 3.15, 5.411], [10.425, 2.157, 0.951], [1.089, 7.152, 7.125], [8.458, 2.996, 2.49], [7.387, 6.916, 4.65], [9.394, 0.886, 3.79], [8.727, 7.757, 8.116], [1.94, 9.766, 7.787], [5.492, 2.381, 3.076], [10.043, 6.791, 3.017], [10.2, 3.379, 4.354], [9.394, 1.04, 9.563], [0.136, 4.273, 7.065], [6.453, 0.999, 9.991], [7.51, 10.45, 8.22], [1.177, 0.177, 0.03], [6.691, 4.58, 0.633], [0.452, 4.608, 2.318], [6.141, 9.001, 3.633], [5.948, 4.724, 4.149], [1.8, 5.69, 9.613], [1.601, 5.809, 4.619], [4.892, 9.359, 6.063], [8.61, 1.816, 7.016]], "Si": [[1.17, 7.168, 5.454], [5.346, 2.158, 9.416], [6.378, 4.797, 8.141], [3.952, 8.063, 5.987], [7.472, 8.529, 4.377], [1.919, 10.007, 4.461], [2.631, 2.22, 8.743], [4.756, 7.365, 8.877], [9.827, 10.195, 2.992], [2.022, 8.17, 8.027], [10.294, 0.745, 0.245], [8.992, 0.628, 8.044], [7.631, 8.097, 9.341], [5.93, 3.064, 4.464], [4.958, 8.476, 2.696], [8.955, 2.47, 3.988], [6.166, 5.971, 5.225], [0.928, 0.18, 7.138], [7.931, 5.408, 10.524], [10.558, 6.047, 1.665], [1.446, 3.353, 7.003], [5.073, 2.14, 6.991]], "Y": [[2.283, 8.943, 0.786], [3.75, 5.534, 3.47], [6.751, 1.969, 1.494], [9.235, 5.557, 7.236]]}}, "notes_on_the_results": {"known_limit": "Over the 6 cells of amorphous Si₅₄B₂₁Al₁₆Y₉ oxynitride with 47% N, 7 of the 52 B atoms have only two neighbours. The learned potential's fast quench often leaves such atoms, so boron's coordination here, and the properties that depend on it, needn't be a real glass's."}, "run_times": ["melt and quench on the learned potential PET-MAD-S 1.6 (with VASP's single points, to correct its pressure), 6 runs (100 to 102 atoms): 5,002 to 6,083 s each on 4 vCPUs (AMD EPYC, Intel Xeon).", "r²SCAN+rVV10 relaxation in VASP, 6 runs (100 to 102 atoms): 202 to 717 s each on 16 vCPUs (AMD EPYC, Intel Xeon).", "r²SCAN response to a field in VASP, 4 runs (100 to 102 atoms): 658 to 1,582 s each on 16 vCPUs (AMD EPYC, Intel Xeon).", "r²SCAN+rVV10 force constants in VASP, 4 runs (100 to 102 atoms): 645 to 818 s each on 16 vCPUs (AMD EPYC, Intel Xeon).", "r²SCAN+rVV10 elastic constants in VASP, 6 runs (100 to 102 atoms): 588 to 1,280 s each on 16 vCPUs (AMD EPYC, Intel Xeon).", "HSE06 levels in VASP, 4 runs (100 to 102 atoms): 114 to 254 s each on 16 vCPUs (AMD EPYC, Intel Xeon).", "r²SCAN optical spectrum in VASP, 4 runs (100 to 102 atoms): 377 to 656 s each on 16 vCPUs (AMD EPYC, Intel Xeon)."]}